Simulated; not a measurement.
{"formula": "CeYO2Br2", "space_group": "P4mm", "property": "magnetic ground state among collinear orders", "method": {"name": "r²SCAN+rVV10", "program": "dft", "known_error": "On compounds of Ce, Yb and the actinides in our tests, it told rightly whether a magnet has a net moment or is an antiferromagnet in 29 of 41, and gave moments to 30 of 43 that have no magnetic order. Its competing phases and elements may have used any of our builds. Put on one zero, their energies agreed within 0.13 meV per atom in nine of ten, but about one magnetic run in fifty ended in another state."}, "notes": ["The moments are spins alone, and a site's is that within a sphere whose radius is about 0.4 of its atom's shortest bond.", "r²SCAN leaves the 4f electron of trivalent Ce at the Fermi level, which can make an insulator a metal. A partly filled 4f shell has several states in r²SCAN, and a calculation can end in one that is up to 0.1 eV per atom above the lowest.", "Beside the open 4f shell of trivalent Ce, Eu or Yb, the gap in r²SCAN+rVV10 usually opens at the 4f levels, and was 4 to 8 times too narrow in our tests on five oxides.", "The moment on Ce is the spin alone, without the orbital moment, which opposes the spin and is usually larger."], "caution": "Some of these results are doubtful; see the notes after them.", "values": {"magnetic_order": "antiferromagnetic", "kind_of_order_is_decided_in_this_method": false, "net_moment_μB_per_formula_unit": 0.0, "site_moments_μB": {"Ce": [0.93, -0.93]}, "list_of_orders_from_another_structure_or_filling": [{"order": "spins opposed in half of the Ce–Ce pairs at 3.95 Å and all at 7.90 Å", "energy_meV_per_magnetic_atom": -0.2}, {"order": "spins opposed in half of the Ce–Ce pairs at 3.95 Å and none at 7.90 Å", "energy_meV_per_magnetic_atom": -0.2}, {"order": "parallel spins", "energy_meV_per_magnetic_atom": 0}, {"order": "spins opposed in none of the Ce–Ce pairs at 3.95 Å and all at 7.90 Å", "energy_meV_per_magnetic_atom": 0.0}, {"order": "the ground state's order (spins opposed in all of the Ce–Ce pairs at 3.95 Å and all at 7.90 Å)", "energy_meV_per_magnetic_atom": 1.3}]}, "structure": {"cell": {"a": 3.949, "c": 7.898}, "sites": [["Ce", "1a", 0, 0, 0], ["Y", "1b", 0.5, 0.5, 0.2943], ["O", "2c", 0.5, 0, 0.1585], ["Br", "1a", 0, 0, 0.4973], ["Br", "1b", 0.5, 0.5, 0.8031]], "relaxed_in": "r²SCAN+rVV10", "starting_structure": "a calculated one from the Open Quantum Materials Database"}, "ground_state": {"method": "r²SCAN+rVV10", "program": "dft", "energy_above_hull_meV_per_atom": 20}, "notes_on_the_results": {"notes": ["By their coarse meshes of k-points, the list's energies can be several meV off.", "The runs in the list of orders had another structure, spin state or filling of the orbitals than the ground state, so their energies don't measure the coupling of its spins.", "The magnetic order is undecided, since the lowest states are too close to rank with confidence. One of them has a net moment of 1.0 μB per formula unit, and the values are for another. Spins are opposed in all of the Ce–Ce pairs at 3.95 Å and in none at 5.58 Å. The spins form alternating (111) layers, 2.6 Å apart.", "This is the lowest state found from 17 collinear starts. The list's distances and energies, per Ce, are from rougher runs with fewer k-points, on one structure close to the final one. With the two compared states relaxed and with the full k-points, this state lies 0.4 meV per Ce below parallel spins. The order that is lowest in the list has no final run to set against this one, so the pattern of the opposed spins is in doubt. The gap depends on the order: in r²SCAN+rVV10 and on the same k-points, another state, with a net moment of 1.0 μB per formula unit, has a gap that is 0.23 eV narrower. The list leaves out further states, from +1.3 up.", "Parallel spins gain 220 meV per Ce on leaving the crystal's symmetry, under which the electrons share a degenerate level's orbitals equally. That comes from filling some of those orbitals rather than others, together with the distortion, and mostly from the filling if the atoms hardly move. The comparison of the orders allows for it.", "Spin–orbit coupling, which the search of orders leaves out, splits an f shell's levels by itself, so the real crystal may gain nothing by distorting."]}}